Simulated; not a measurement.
{"formula": "NaAsF6", "space_group": "R-3", "property": "dielectric response", "method": {"name": "r²SCAN perturbation theory, at 0 K", "program": "dft", "known_error": "In our tests against measurements, in r²SCAN, electronic permittivities of main-group and closed-shell compounds were typically 4% too high (65 crystals), and static ones under 20 were 4% off (85, mostly measured at room temperature)."}, "notes": ["The indices and the reflectance, at normal incidence, hold well below the gap and above the vibrations, and the polarisability is by Clausius and Mossotti's relation. A single permittivity is a mean over directions, and the single index and the reflectance follow from the mean electronic permittivity. The principal indices are listed lowest first, and the birefringence is their spread.", "Tensors have x along a and y in the plane of a and b, and a Born tensor is that of the atom at its site's listed position, with a row for each direction of the field.", "The listed frequencies are harmonic, at Γ and transverse, with each degenerate set given once. Stability away from Γ wasn't calculated.", "The remaining notes are on the crystal's structure and ground state.", "The gap of a halide in r²SCAN is typically 25 to 35% too narrow, by our tests."], "values": {"static_permittivity": 3.54, "electronic_permittivity": 1.85, "ionic_permittivity": 1.69, "refractive_index": 1.36, "principal_refractive_indices": [1.358, 1.36, 1.36], "birefringence": 0.002, "reflectance_below_the_gap": 0.023, "electronic_polarisability_Å3_per_formula_unit": 5.71, "static_permittivity_tensor": [[3.49, 0, 0], [0, 3.49, 0], [0, 0, 3.64]], "electronic_permittivity_tensor": [[1.85, 0, 0], [0, 1.85, 0], [0, 0, 1.84]], "born_charges_e": [{"site": "Na", "mean": 1.14, "tensor": [[1.11, -0.08, 0], [0.08, 1.11, 0], [0, 0, 1.2]]}, {"site": "As", "mean": 3.82, "tensor": [[3.86, 0.06, 0], [-0.06, 3.86, 0], [0, 0, 3.75]]}, {"site": "F", "mean": -0.83, "tensor": [[-0.67, 0.15, 0.12], [0.14, -0.99, -0.32], [0.11, -0.3, -0.82]]}], "infrared_active_frequencies_cm-1": [180, 182, 239, 261, 378, 382, 676, 685], "permittivity_that_each_adds": [0.61, 0.35, 0.03, 0.06, 0.08, 0.24, 0.21, 0.1], "other_optical_frequencies_cm-1": [85, 107, 361, 363, 568, 679], "highest_polar_longitudinal_frequency_cm-1": 745}, "structure": {"cell": {"a": 5.154, "c": 14.157}, "sites": [["Na", "3a", 0, 0, 0], ["As", "3b", 0, 0, 0.5], ["F", "18f", 0.0112, 0.2806, 0.571]], "relaxed_in": "r²SCAN", "starting_structure": "a calculated one from the Materials Project"}, "ground_state": {"method": "r²SCAN", "program": "dft", "energy_above_hull_meV_per_atom": 0, "magnetic_order": "none"}, "notes_on_the_results": {"notes": ["Of the 1.69 that the ions add to the mean permittivity, 0.61 comes from the vibration at 180 cm⁻¹ (kinetic energy 80% Na and 17% F), 0.35 from that at 182 cm⁻¹ (72% Na and 27% F) and 0.24 from that at 382 cm⁻¹ (64% F and 34% As). The polar vibrations' mean frequency, weighted by what each adds and taken over inverse squares, is 223 cm⁻¹.", "The lowest optical vibration's kinetic energy is 100% F, and the highest one's 71% F and 29% As.", "The structure's symmetry forbids piezoelectricity."]}, "run_times": {"this_property": ["r²SCAN DFPT Γ-point phonons, permittivity and Born charges with their ground state (8 atoms, 98 k-points, further k-points of its own for the field's response): 13 s on 16 vCPUs (AMD EPYC)."]}}